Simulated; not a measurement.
{"formula": "SbP3O9", "space_group": "Cc", "property": "surface energy and band edges", "of": {"face": "(1 0 -1)", "terminations": ["half a plane of O, with PO at 0.79 Å beneath it as cut", "half a plane of O, with SbPO at 1.33 Å beneath it as cut"]}, "method": {"name": "r²SCAN on a slab", "program": "dft"}, "notes": ["The cut leaves half of one plane on each side, and a face that ends in a whole plane can have very different values.", "The slab's two sides differ, so its energy and stress are their means, and any pair of numbers is in the order of the terminations.", "The slab is bare and stoichiometric. A learned potential (PET-OMat) chose its cut.", "The values leave out spin–orbit coupling.", "The remaining notes are on the crystal's structure and ground state.", "The gap in r²SCAN is typically 20 to 30% too narrow, by our tests."], "caution": "Some of these results are doubtful; see the notes after them.", "structure": {"cell": {"a": 13.938, "b": 6.595, "c": 10.267, "beta": 124.76}, "sites": [["Sb", "4a", 0, 0.2667, 0], ["P", "4a", 0.17, 0.1424, 0.8796], ["P", "4a", 0.2449, 0.4263, 0.736], ["P", "4a", 0.3437, 0.0611, 0.6758], ["O", "4a", 0.0614, 0.2432, 0.8481], ["O", "4a", 0.1601, 0.0357, 0.2872], ["O", "4a", 0.1215, 0.5066, 0.1158], ["O", "4a", 0.2504, 0.3171, 0.8776], ["O", "4a", 0.2647, 0.2514, 0.6465], ["O", "4a", 0.248, 0.1035, 0.0682], ["O", "4a", 0.3408, 0.5755, 0.8029], ["O", "4a", 0.402, 0.0038, 0.3461], ["O", "4a", 0.42, 0.1045, 0.6219]], "relaxed_in": "r²SCAN", "starting_structure": "a calculated one from the Alexandria database", "slab": {"atoms": 104, "thickness_A": 20.1, "surface_cell": {"a": 6.59, "b": 11.68, "gamma": 90.0}}}, "values": {"mean_surface_energy_J_per_m2": null, "ionisation_energy_eV": null, "electron_affinity_eV": null}, "ground_state": {"method": "r²SCAN", "program": "dft", "energy_above_hull_meV_per_atom": 0, "magnetic_order": "none"}, "notes_on_the_results": {"notes": ["As cut, the slab has an electric field inside, from a polar cut or from charge that passes between its sides, and it wasn't relaxed. Another termination of this face needn't have one. Such a field tilts a slab's levels, and makes its energy depend on its thickness. So its figures are unreliable, and none is given as a value.", "The cut breaks 2.6 P–O (1.62 Å) and 2.6 Sb–O (2.26 Å) bonds per nm², besides 2.6 Sb–O (2.91 Å) contacts, for the two new faces together.", "The remaining notes are on the crystal's structure and ground state.", "The crystal's relaxation moved far from the starting structure."], "on_the_method": {"known_error": "None applies, since it gives no value."}}, "run_times": {"this_property": ["The learned potential PET-OMat, first guess at the structure, which DFT may not use (26 atoms): 11 s on 4 vCPUs (Intel Xeon).", "The learned potential PET-OMat, screening and relaxations of candidate slabs, 5 runs (at most 128 atoms): from 4.0 min (1 face) to 13 min (13 faces) on 16 vCPUs, summing to 33 min.", "r²SCAN single point, 19 runs: from 33 s (78 atoms, 8 k-points, cell with vacuum) to 7.2 min (130 atoms, 30 k-points, cell with vacuum) on 16 vCPUs (AMD EPYC), summing to 46 min.", "r²SCAN single point, 2 runs (26 atoms): 28 s (36 k-points) and 31 s (40 k-points) on 4 vCPUs (AMD EPYC).", "r²SCAN single point, 4 runs: from 26 s (26 atoms, 42 k-points) to 1.9 min (52 atoms, 8 k-points, cell with vacuum) on 4 vCPUs (Intel Xeon), summing to 3.6 min.", "r²SCAN relaxation in a fixed cell (52 atoms, 6 k-points, cell with vacuum, 8 steps): 95 s on 4 vCPUs (Intel Xeon 6975P-C).", "r²SCAN relaxation in a fixed cell, 4 runs (cell with vacuum): from 85 s (78 atoms, 4 k-points, 15 steps) to 4.9 min (130 atoms, 4 k-points, 23 steps) on 16 vCPUs (AMD EPYC), summing to 11 min.", "r²SCAN single point with band energies, 2 runs (cell with vacuum): 76 s (78 atoms, 8 k-points, bands at 17 k-points) and 8.2 min (130 atoms, 30 k-points, bands at 14 k-points) on 16 vCPUs (AMD EPYC).", "r²SCAN single point with band energies, 2 runs (26 atoms, bands at 1 k-point): 16 s (18 k-points) and 16 s (24 k-points) on 4 vCPUs (AMD EPYC).", "HSE06 single point with band energies (26 atoms, 18 k-points, bands at 2 k-points): 30 s on 16 vCPUs (AMD EPYC).", "HSE06 single point (78 atoms, 6 k-points, cell with vacuum): 4.7 min on 16 vCPUs (AMD EPYC).", "Together these used 29 vCPU-hours.", "These runs were for 5 cuts of its faces together."]}}